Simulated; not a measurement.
{"formula": "SrIn4S7", "space_group": "Pmmn", "property": "relaxed structure and formation energy", "method": {"name": "r²SCAN+rVV10", "program": "dft"}, "notes": ["The hull is built from a list of measured and predicted phases of these elements, in the same method. Most of those were relaxed by a learned potential and then loosely by DFT, which in a few left the potential's cell as it was.", "A label such as In1 counts that element's sites, in the structure's order.", "The formation energy is relative to fcc Sr (ferromagnetic in r²SCAN+rVV10, unlike the real metal; the moments lower that metal by about 8 meV per Sr atom), fcc In and orthorhombic S₈.", "Our list of phases has no other structure of this formula, so none was compared.", "The gap in r²SCAN+rVV10 is typically 20 to 30% too narrow, by our tests."], "values": {"formation_energy_eV_per_atom": -0.994, "energy_above_hull_meV_per_atom": 84, "cohesive_energy_eV_per_atom": 3.83, "band_gap_eV": 1.96, "gap_is_direct": false, "least_direct_gap_eV": 2.29, "density_g_per_cm3": 4.21, "volume_Å3_per_atom": 25.35, "magnetic_order": "none", "dimensions_of_bonding": 3, "is_polar": false, "nearest_neighbours_Å": {"In–S": 2.44, "Sr–S": 3.03}, "neighbours": {"Sr": "8 S (2 at 3.03, 2 at 3.24 and 4 at 3.44 Å)", "In1 and In2": "5 S at 2.44 to 2.72 Å", "S1": "2 In at 2.44 Å (107° apart) and 2 Sr at 3.03 Å", "S2": "4 In (1 at 2.52, 1 at 2.55 and 2 at 2.70 Å)", "S3": "3 In (1 at 2.45 and 2 at 2.72 Å) and 1 Sr at 3.24 Å", "S4": "2 In at 2.45 Å (99° apart) and 2 Sr at 3.44 Å"}, "shortest_distances_of_other_pairs_Å": {"In–In": 3.66}, "lowest_mixture_of_other_formulas": [{"formula": "SrIn2S4", "space_group": "Fddd", "share_of_atoms": 0.583, "formation_energy_eV_per_atom": -1.296, "structure_is_from": "the Materials Project"}, {"formula": "In2S3", "space_group": "I4_1/amd", "share_of_atoms": 0.417, "formation_energy_eV_per_atom": -0.772, "structure_is_from": "the Materials Project"}], "energy_above_that_mixture_meV_per_atom": 84}, "structure": {"origin_choice": 2, "cell": {"a": 5.373, "b": 17.058, "c": 6.638}, "sites": [["Sr", "2a", 0.25, 0.25, 0.0813], ["In", "4e", 0.25, 0.5133, 0.8161], ["In", "4e", 0.25, 0.6349, 0.3502], ["S", "2b", 0.25, 0.75, 0.1309], ["S", "4e", 0.25, 0.0006, 0.199], ["S", "4e", 0.25, 0.1248, 0.7136], ["S", "4e", 0.25, 0.6514, 0.7171]], "relaxed_in": "r²SCAN+rVV10", "before_relaxation": {"source": "a calculated one from the Alexandria database", "space_group": "Pmn2_1", "cell": {"a": 16.199, "b": 6.742, "c": 6.461}, "sites": [["Sr", "2a", 0, 0.0816, 0], ["In", "4b", 0.1196, 0.6485, 0.246], ["In", "4b", 0.2492, 0.8332, 0.7541], ["S", "2a", 0, 0.8362, 0.3825], ["S", "4b", 0.1115, 0.2924, 0.331], ["S", "4b", 0.1115, 0.7308, 0.8687], ["S", "4b", 0.2458, 0.197, 0.86]]}}, "notes_on_the_results": {"notes": ["DFT reaches this structure both by itself and after a learned potential has taken the relaxation's first steps. No distortion of lower symmetry was looked for, except any that an order of spins or orbitals brings, so the crystal may be unstable against one.", "The crystal's relaxation began in space group Pmn2_1 with 24 atoms in the primitive cell, and ended within 0.03 Å of the higher symmetry of space group Pmmn.", "Through its 8 S, Sr shares faces with 2 Sr, edges with 4 In, and corners with 10 In. Through its 5 S, In1 shares edges with 4 In, and corners with 3 Sr and 4 In (In–S–In 99 to 170°). Through its 5 S, In2 shares edges with 2 Sr and 2 In, and corners with 2 Sr and 5 In (In–S–In 99 to 161°).", "No moments survive from a start with parallel spins.", "The band gap is indirect, from a point near k = (0.44, 0.06, 0.02) to Γ. The least direct gap lies at Γ. Here k is in the reciprocal axes of the conventional cell."], "on_the_method": {"known_error": "On compounds with a large volume per atom in our tests, it missed measured formation enthalpies by 0.06 eV per atom and volumes by 1.7% on average. Its competing phases and elements may have used any of our builds. Put on one zero, their energies agreed within 0.13 meV per atom in nine of ten, but about one magnetic run in fifty ended in another state."}}, "run_times": {"relaxation_and_ground_state": ["The learned potential PET-MAD, first guess at the structure, which DFT may not use (24 atoms): 10 s on 4 vCPUs (AMD EPYC).", "r²SCAN+rVV10 single point, 2 runs (24 atoms, 18 k-points, spin-polarised): 14 to 17 s each on 16 vCPUs (AMD EPYC).", "r²SCAN+rVV10 relaxation, 5 runs (24 atoms): from 10 s (12 k-points, 2 steps) to 26 s (18 k-points, 10 steps) on 16 vCPUs (AMD EPYC), summing to 94 s.", "r²SCAN+rVV10 single point with band energies, 3 runs (24 atoms, 18 k-points): from 14 s (bands at 16 k-points) to 24 s (bands at 48 k-points) on 16 vCPUs (AMD EPYC), summing to 53 s.", "Together these used 48 vCPU-minutes."]}}